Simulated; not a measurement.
{"formula": "TiV3Al2", "space_group": "P4/nmm", "property": "electric field gradients and quadrupole couplings", "method": {"name": "r²SCAN", "program": "dft", "known_error": "In our tests on 74 crystals, none a known magnet or with a U, 83 quadrupole couplings lay typically 10% from the measured ones, but small ones can be far off, and in four salts with nearly degenerate d orbitals Fe's Mössbauer splittings were mostly 1.6 to 3 times too large."}, "notes": ["The gradients are for atoms at rest. Vzz is the tensor's principal value of largest size. A coupling is the size of eQVzz/h, for the isotope's tabulated quadrupole moment Q (Stone, IAEA, INDC(NDS)-0833, 2021). A site's number counts its element's sites in the structure's order.", "The gradients are those of the magnetic state, whose order, uneven filling of the orbitals or slight distortion can give a site a gradient or an asymmetry that the structure's symmetry forbids. Where it makes a site's atoms differ, the largest is given. An NQR line leaves out the hyperfine field of that order, which would split it.", "The remaining notes are on the crystal's structure and ground state.", "r²SCAN can give a metal moments that are too large, or that the real one lacks, and can choose the wrong order.", "r²SCAN's large moments on V made several metals' volumes over 5% too large in our tests."], "caution": "Some of these results are doubtful; see the notes after them.", "structure": {"origin_choice": 2, "cell": {"a": 4.487, "c": 8.996}, "sites": [["Ti", "2c", 0.25, 0.25, 0.1739], ["V", "2c", 0.25, 0.25, 0.8198], ["V", "4f", 0.75, 0.25, 0.3283], ["Al", "2a", 0.75, 0.25, 0], ["Al", "2c", 0.25, 0.25, 0.5045]], "relaxed_in": "r²SCAN", "starting_structure": "a calculated one from the Alexandria database"}, "values": {"sites": {"Ti": {"Vzz_1e21_V_per_m2": 0.86, "asymmetry": 0.0, "isotope": "49Ti", "quadrupole_coupling_size_MHz": 5.16, "highest_NQR_line_MHz": 1.11}, "V1": {"Vzz_1e21_V_per_m2": 1.31, "asymmetry": 0.0, "isotope": "51V", "quadrupole_coupling_size_MHz": 1.64, "highest_NQR_line_MHz": 0.352}, "V2": {"Vzz_1e21_V_per_m2": 2.34, "asymmetry": 0.26, "isotope": "51V", "quadrupole_coupling_size_MHz": 2.94, "highest_NQR_line_MHz": 0.626}, "Al1": {"Vzz_1e21_V_per_m2": -1.35, "asymmetry": 0.0, "Vzz_axis": "along c (towards a neighbouring V)", "isotope": "27Al", "quadrupole_coupling_size_MHz": 4.8, "highest_NQR_line_MHz": 1.44}, "Al2": {"Vzz_1e21_V_per_m2": -1.84, "asymmetry": 0.0, "Vzz_axis": "along c (along its bonds to Ti and V)", "isotope": "27Al", "quadrupole_coupling_size_MHz": 6.52, "highest_NQR_line_MHz": 1.96}}}, "ground_state": {"method": "r²SCAN", "program": "dft", "energy_above_hull_meV_per_atom": 85, "magnetic_order": "antiferromagnetic"}, "notes_on_the_results": {"notes": ["By Löwdin's projections, Al1's p orbital along the axis of Vzz holds 0.97 electrons, and the two across it 0.85 each on average; Al2's p orbital along the axis of Vzz holds 0.97 electrons, and the two across it 0.83 each on average. These counts move charge from anions to cations, so they compare only between sites with like neighbours, and to about 0.03 electron. In our tests an imbalance of under 0.2 electron followed the gradient poorly.", "At Ti, V1 and V2, a coarser mesh of k-points may change the gradient by up to a quarter, or by 0.04 × 10²¹ V/m² where it is small."]}, "run_times": {"this_property": ["r²SCAN single point with electric field gradients, 2 runs (24 atoms, spin-polarised): 58 s (256 k-points) and 91 s (512 k-points) on 16 vCPUs (AMD EPYC).", "r²SCAN single point (24 atoms, 256 k-points, spin-polarised): 72 s on 16 vCPUs (AMD EPYC).", "Together these used 59 vCPU-minutes."]}}